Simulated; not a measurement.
{"formula": "ScGe2TaO8", "space_group": "I-4m2", "property": "effective masses", "method": {"name": "r²SCAN without spin–orbit coupling or phonons, as the bare bands' conductivity masses, averaged over each edge's carriers at 300 K", "program": "The DFT code and BoltzTraP2 26.3.1", "known_error": "We have no test on bands as narrow as its holes', whose masses depend strongly on the functional, and whose real carriers often hop as small polarons, while in our tests the electrons' masses of 12 semiconductors were 8% off HSE06's."}, "notes": ["A carrier's mass is the harmonic mean over directions.", "The distance to the next band is the least at one k-point, among the states within 0.1 eV of the edge.", "Coordinates of k are in the reciprocal axes of the conventional cell.", "The remaining notes are on the crystal's structure and ground state.", "In a wide-gap oxide of Ti, V, Nb, Ta, Mo or W, the gap in r²SCAN is typically 0 to 15% below the measured edge of absorption, by our tests."], "structure": {"cell": {"a": 6.572, "c": 6.209}, "sites": [["Sc", "2a", 0, 0, 0], ["Ge", "2b", 0, 0, 0.5], ["Ge", "2c", 0, 0.5, 0.25], ["Ta", "2d", 0, 0.5, 0.75], ["O", "8i", 0.1965, 0, 0.3125], ["O", "8i", 0.3163, 0, 0.9526]], "relaxed_in": "r²SCAN", "starting_structure": "a calculated one from the Alexandria database"}, "values": {"electron_mass_mₑ": 1.8, "electron_masses_by_direction_mₑ": {"in the ab plane": 1.5, "along c": 2.9}, "electron_density_of_states_mass_mₑ": 2.9, "effective_density_of_conduction_states_at_300_K_per_cm3": 1.2e+20, "conduction_bottom_at": "zone-boundary point k = (0.5, 0.5, 0)", "distance_to_the_next_conduction_band_eV": 0.78, "hole_mass_mₑ": 3.1, "hole_masses_by_direction_mₑ": {"in the ab plane": 2.4, "along c": 6.8}, "hole_density_of_states_mass_mₑ": 4.6, "effective_density_of_valence_states_at_300_K_per_cm3": 2.4e+20, "valence_top_at": "Γ", "distance_to_the_next_valence_band_eV": 0.08}, "ground_state": {"method": "r²SCAN", "program": "dft", "energy_above_hull_meV_per_atom": 76, "magnetic_order": "none"}, "run_times": {"this_property": ["r²SCAN single point with band energies, 3 runs (12 atoms, 4×4×4 k-mesh): from 7 s (bands at 1 k-point) to 13 s (bands at 59 k-points) on 4 vCPUs (AMD EPYC), summing to 28 s.", "r²SCAN single point with band energies, 4 runs (12 atoms, 4×4×4 k-mesh): from 13 s (bands at 214 k-points) to 16 s (bands at 320 k-points) on 16 vCPUs (AMD EPYC), summing to 59 s.", "BoltzTraP2, band interpolation and Boltzmann transport (12 atoms, 7 bands, 516 irreducible k-points): 31 s on 4 vCPUs (AMD EPYC).", "Together these used 20 vCPU-minutes."]}}